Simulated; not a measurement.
{"material": "Fm-3m Rh₂P(111) on Fm-3m CoSi₂(111)", "family": "joints between two conductors", "design": {"substrate": "CoSi2", "film": "Rh2P", "fit": 1}, "method": "One abrupt interface between two stoichiometric slabs in vacuum, at 0 K, with the film strained to the substrate. Indices are on the axes of each space group's standard setting. Each crystal was relaxed beforehand in r²SCAN+rVV10 in VASP. The learned potential PET-MAD ranked its faces and endings, and with D3 chose the arrangement, and but for magnetic metals and some other magnets set the film's thinning and inner displacements and each slab's far face, which DFT holds as they are. r²SCAN+rVV10 in our DFT code (PAW, 480 eV, dipole correction) relaxed up to 6 Å on each side of the interface, and the same atoms of each slab alone, for up to three pairs of endings. The values are those of the pair with the highest work of separation less the cost of its two cuts, which is the potential's less what the bare slabs gain in DFT.", "check_against_measurements": {"summary": "The works were compared with published values for 30 pairs. The 6 pairs of solid elements, whose values rest on estimated surface energies, were 0.27 J/m² off (root mean square), but the 24 of a metal on a carbide, nitride or boride, mostly measured as liquid drops and then raised by 28% (the median by which the solid metals' calculated surface energies exceed their liquids' measured surface tensions), were 1.3 J/m² too high on average, and their differences hardly beat predicting none (1.15 against 1.26 J/m²). The work functions of 41 faces, nearly all of elements, were 0.31 eV off, and 0.11 eV too low on average. Works between other compounds, and the distance, are unchecked. About a fifth of the library was added after this comparison: most of its magnets, ordered alloys and semimetals, every crystal of over 24 atoms, and those with Pr, Nd or a noble gas.", "properties": {"work of separation": {"bar": "missed, with an error in a change of 1.18 J/m², against a bar of 0.45 and 1.44 for predicting no change", "least_change_taken_as_resolved": "1.45 J/m²"}, "contact potential": {"bar": "missed, with an error in a change of 0.41 eV, against a bar of 0.30 and 0.82 for predicting no change", "least_change_taken_as_resolved": "0.45 eV"}}}, "warnings": ["Nothing tests whether the two crystals would react, or whether this interface could be grown. Other faces, endings or oxygen contents can give very different values."], "substrate": {"formula": "CoSi2", "space_group": "Fm-3m", "lattice_lengths_A": [5.308, 5.308, 5.308], "face": "(111)", "cells_in_the_ending": 1, "outer_planes_before_relaxing": "Si, Co at 0.8 Å, Si at 1.5 Å", "bare_work_function_eV": 5.23}, "film": {"formula": "Rh2P", "space_group": "Fm-3m", "lattice_lengths_A": [5.498, 5.498, 5.498], "face": "(111)", "cells_in_the_ending": 1, "outer_planes_before_relaxing": "Rh, P at 0.8 Å, Rh at 1.6 Å", "note": "The lattice lengths are the unstrained crystal's, and the bare levels the strained film's.", "bare_work_function_eV": 4.64}, "fit": "1 cell of Rh₂P(111) on 1 of CoSi₂(111), with [1-10] along [10-1], in 12.2 Å² and 24 atoms; the film is strained by −3.5% and −3.5% in the plane and +5.0% along its normal", "values": {"work_of_separation_J_per_m2": 3.27, "shortest_distance_across_A": 2.54, "contact_potential_eV": -0.58}, "standard_errors": {}, "definitions": {"work_of_separation_J_per_m2": "The energy to part the interface into two relaxed slabs, with the film still strained.", "shortest_distance_across_A": "The shortest distance between an atom of the substrate and one of the film.", "contact_potential_eV": "The film's work function less the substrate's, on the bare faces that join."}, "search": ["the learned potential PET-MAD, with D3's dispersion, relaxed 32 placings, and has a work of separation of 3.82 J/m² for this one", "CoSi₂ ends, before relaxing and in one cell of its face, in Si, Co at 0.8 Å, Si at 1.5 Å", "Rh₂P ends, before relaxing and in one cell of its face, in Rh, P at 0.8 Å, Rh at 1.6 Å"], "other_endings": [], "bonding": "shortest distance across 2.54 Å (Rh–Si, the film's atom first); contacts within 1.17 times their covalent radii and 0.7 Å of both atoms' shortest: Rh–Si 32.8 per nm² at 2.54–2.75 Å, Rh–Co 24.6 per nm² at 2.85–2.86 Å", "structure": {"cell_A": [[3.753, 0.0, 0.0], [-1.877, 3.25, 0.0], [0.0, 0.0, 38.4]], "symbols": "Si Co Si Si Co Si Si Co Si Si Co Si Rh P Rh Rh P Rh Rh P Rh Rh P Rh", "substrate_atoms": 12, "positions_from_the_learned_potential_A": [[-0.01, 2.17, 7.45], [1.87, 3.25, 8.07], [1.87, 1.08, 8.85], [3.75, 0.0, 10.37], [1.87, 1.08, 11.14], [-0.0, 2.17, 11.91], [1.87, 1.08, 13.43], [-0.01, 2.17, 14.22], [3.75, 0.0, 14.96], [-0.0, 2.17, 16.43], [1.87, 3.25, 17.3], [1.87, 1.08, 17.84], [1.88, 3.25, 30.95], [1.88, 1.08, 30.13], [-0.0, 2.17, 29.28], [1.87, 1.08, 27.66], [-0.0, 2.17, 26.82], [3.75, 0.0, 25.98], [-0.01, 2.17, 24.34], [3.75, 0.0, 23.53], [1.87, 1.08, 22.67], [1.87, 3.25, 20.99], [1.87, 1.08, 20.32], [-0.01, 2.16, 19.11]], "relaxed_positions_A": [[-0.01, 2.17, 7.45], [1.87, 3.25, 8.07], [1.87, 1.08, 8.85], [3.75, 0.0, 10.37], [1.87, 1.08, 11.14], [-0.0, 2.17, 11.91], [1.88, 1.08, 13.43], [0.0, 2.16, 14.21], [3.76, -0.0, 14.96], [0.01, 2.16, 16.43], [1.89, 3.24, 17.31], [1.89, 1.08, 17.85], [1.88, 3.25, 31.1], [1.88, 1.08, 30.29], [-0.0, 2.17, 29.44], [1.87, 1.08, 27.82], [-0.0, 2.17, 26.98], [3.75, -0.0, 26.14], [-0.0, 2.16, 24.47], [3.75, -0.0, 23.67], [1.88, 1.08, 22.77], [1.88, 3.25, 21.02], [1.88, 1.08, 20.43], [0.0, 2.16, 19.17]], "largest_force_eV_per_A": 0.021}, "run_times": ["structure search with the learned potential PET-MAD and D3 (24 atoms): 68 s on 16 vCPUs (AMD EPYC).", "r²SCAN+rVV10 relaxation of a slab in our DFT code, 3 runs (12 to 24 atoms): 34 to 70 s each on 16 vCPUs (AMD EPYC, Intel Xeon).", "r²SCAN+rVV10 single point of a slab in our DFT code, 3 runs (12 to 24 atoms): 10 to 42 s each on 16 vCPUs (AMD EPYC, Intel Xeon)."]}